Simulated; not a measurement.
{"formula": "AgNiPd2O6", "space_group": "C2/m", "property": "lattice thermal conductivity", "of": {"temperature_K": 300}, "method": {"name": "the phonons' Boltzmann equation with three-phonon, four-phonon and isotope scattering but none by electrons or spins, and wave-like tunnelling between branches, on forces from r²SCAN+U", "program": "The DFT code, phono3py 4.13 and FourPhonon 1.3, with our own scripts for the force constants", "known_error": "In our test of r²SCAN near 300 K on 44 crystals that are bonded in three dimensions, it lay typically 13% above single crystals' measured values and 50% above polycrystals', and one in ten was off by a factor of 2. None of those was a metal or a magnet, or held hydrogen."}, "notes": ["Ni and Pd are ordered here on sites with like surroundings, over which a real sample may mix them at random. The conductivity is the ordered model's. Scattering by disorder is left out, so the disordered alloy's may be several times lower, above all where it mixes unlike masses.", "The conductivity is a mean over directions, for the perfect lattice as it is at 0 K, whether or not that survives to this temperature.", "The force constants were fitted to the forces in 142 randomly displaced supercells, without the long-range forces of Born charges, which need a gap.", "The forces are those of the ferromagnetic state that was calculated, at 0 K. Heat that the spins carry is left out, and so is their scattering of phonons. That scattering would lower the lattice's part, above all where the spins are disordered.", "The strongest bonds set the cubic forces' share, which says little of a loosely held atom.", "The carriers' medians are weighted by the heat that each mode carries, and that of the free path needn't be the product of the other two. These medians follow whichever modes still carry the heat, so more scattering can raise them.", "The carriers' speed along a direction is only its part that way, and the figures that name no direction are of the mean.", "Branches are counted from the lowest at each wavevector.", "The phonons' mesh has 990 wavevectors, and a listed mode's share of the heat is that of all its equivalent wavevectors together. The modes nearest Γ also stand for the longer waves that the mesh misses, so their shares, and those of the lowest frequencies, depend on the mesh.", "Tunnelling between branches is in the conductivity, and is left out of the shares of the heat and of the medians.", "An element's sites are numbered in the order in which the structure lists them.", "The heat capacity and the diffusivity too are the vibrations' alone.", "The supercells' electrons are smeared by 0.2 eV, which weakens any anomaly that comes from the Fermi surface.", "Wavevectors q are in the reciprocal axes of the conventional cell.", "The remaining notes are on the crystal's structure and ground state.", "r²SCAN+U can choose the wrong magnetic order, or give one to a crystal that really has none."], "caution": "Some of these results are doubtful; see the notes after them.", "values": {"conductivity_W_per_m_K": 6.5, "conductivity_by_axis_W_per_m_K": {"a": 9.2, "b": 8.9, "c": 2.0}, "principal_conductivities_W_per_m_K": [1.3, 8.9, 9.2], "isotopically_pure_conductivity_W_per_m_K": 6.6, "conductivity_in_100_nm_grains_W_per_m_K": 5.4, "conductivity_by_axis_within_one_100_nm_grain_W_per_m_K": {"a": 7.5, "b": 7.7, "c": 1.6}, "frequency_below_which_heat_is_carried_in_100_nm_grains_cm-1": {"50%": 142, "90%": 277}, "percent_of_heat_by_the_lowest_three_branches_in_100_nm_grains": 26, "lattice_thermal_diffusivity_mm2_per_s": 2.7, "isochoric_heat_capacity_MJ_per_m3_K": 2.39, "heat_carriers": {"median_free_path_nm": 11, "median_speed_km_per_s": 3.1, "median_lifetime_ps": 3.4, "percent_of_heat_capacity_that_carries_half_the_heat": 4.8}, "heat_carriers_along_the_best_direction": {"median_speed_km_per_s": 2.7, "median_lifetime_ps": 3.5, "percent_of_heat_capacity_that_carries_half_the_heat": 2.6}, "heat_carriers_along_the_worst_direction": {"median_speed_km_per_s": 1.6, "median_lifetime_ps": 9.1, "percent_of_heat_capacity_that_carries_half_the_heat": 0.33}, "frequency_below_which_heat_is_carried_cm-1": {"50%": 121, "90%": 268}, "percent_of_heat_by_frequency_cm-1": {"0 to 50": 26, "50 to 100": 17, "100 to 150": 13, "150 to 200": 14, "200 to 250": 15, "250 to 300": 9, "300 to 350": 2, "over 350": 4}, "percent_of_heat_by_branch": {"1": 10, "2": 12, "3": 11, "4": 12, "5": 11, "6": 4, "7 to 30": 40}, "modes_that_carry_the_most_heat": [{"branch": 3, "at": "q = (1/11, 0, 0)", "equivalent_wavevectors": 2, "frequency_cm-1": 33, "speed_km_per_s": 5.1, "lifetime_ps": 33, "percent_of_heat": 1.4}, {"branch": 2, "at": "q = (0, 1/5, 0)", "equivalent_wavevectors": 2, "frequency_cm-1": 25, "speed_km_per_s": 3.2, "lifetime_ps": 56, "percent_of_heat": 1.3}, {"branch": 2, "at": "q = (1/11, 0, −1/9)", "equivalent_wavevectors": 2, "frequency_cm-1": 20, "speed_km_per_s": 3.1, "lifetime_ps": 74, "percent_of_heat": 1.3}, {"branch": 2, "at": "q = (1/11, 0, 0)", "equivalent_wavevectors": 2, "frequency_cm-1": 20, "speed_km_per_s": 3.2, "lifetime_ps": 74, "percent_of_heat": 1.3}, {"branch": 2, "at": "q = (0, 1/5, 1/9)", "equivalent_wavevectors": 4, "frequency_cm-1": 26, "speed_km_per_s": 3.1, "lifetime_ps": 39, "percent_of_heat": 1.3}, {"branch": 3, "at": "q = (1/11, 0, −1/9)", "equivalent_wavevectors": 2, "frequency_cm-1": 34, "speed_km_per_s": 5.0, "lifetime_ps": 21, "percent_of_heat": 1.0}, {"branch": 2, "at": "q = (1/11, 1/5, 0)", "equivalent_wavevectors": 4, "frequency_cm-1": 33, "speed_km_per_s": 3.1, "lifetime_ps": 28, "percent_of_heat": 0.9}, {"branch": 2, "at": "q = (1/11, 1/5, −1/9)", "equivalent_wavevectors": 4, "frequency_cm-1": 33, "speed_km_per_s": 3.2, "lifetime_ps": 20, "percent_of_heat": 0.7}], "heat_capacity_weighted_anharmonic_linewidth_percent_of_frequency": 1.8, "cubic_forces_at_classical_thermal_displacements_percent_of_harmonic": 15, "four_phonon_percent_of_heat_carrying_phonons_scattering": 10, "tunnelling_percent_of_conductivity": 5}, "structure": {"cell": {"a": 5.223, "b": 8.906, "c": 5.915, "beta": 106.85}, "sites": [["Ag", "2a", 0, 0, 0], ["Ni", "2d", 0, 0.5, 0.5], ["Pd", "4h", 0, 0.1668, 0.5], ["O", "4i", 0.2089, 0, 0.6897], ["O", "8j", 0.2215, 0.3427, 0.6727]], "relaxed_in": "r²SCAN+U (U = 2.4 eV on Ni)", "starting_structure": "a calculated one, made by putting other elements into a structure from the Materials Project or the Crystallography Open Database and relaxing it with the learned potential PET-OMat"}, "ground_state": {"method": "r²SCAN+U", "program": "dft", "energy_above_hull_meV_per_atom": 54, "magnetic_order": "ferromagnetic", "kind_of_order_is_decided_in_this_method": false}, "notes_on_the_results": {"notes": ["The direction of the lowest principal value lies 1° from the normal to a and b.", "In r²SCAN+U the crystal has no gap, or one of under 0.1 eV. Heat that electrons carry, which is most of a good metal's, is left out, and so is their scattering of phonons. In our test, InAs, InSb and black phosphorus, whose calculated gaps are under 0.1 eV, came within 13% of their measured conductivities. Cu, TiC and θ-TaN came within 15% of the lattice's part in published calculations that have that scattering, but W was 4 times as high. Al was about 2 to 3.5 times as high as published even without it. TiN, HfN, TaC and NbC, which were checked for their high values, were 4 to 9 times as high as published lattice parts.", "The conductivity would be 13% higher without four-phonon scattering, and 3% lower in the relaxation-time approximation.", "Our own correction for the longest sound waves, which phono3py's mesh samples poorly, gives 5% of the conductivity.", "The grains' walls are taken to scatter every phonon. The conductivity in grains includes 0.32 W/(m K) of tunnelling, which was calculated again with the walls' scattering added to the modes' widths. The values by axis within one grain include tunnelling.", "Tunnelling isn't calculated again for the mean values without four-phonon scattering and with one isotope of each element, but is held at 0.31 W/(m K).", "By the fitted force constants, the lowest optical mode at Γ is 60 cm⁻¹, moving the atoms mostly along b, with 77% of its kinetic energy on Ag and 12% on Pd; and the lowest mode of the waves that double the cell, at q = (0, 0, 1/2), is 17 cm⁻¹, moving the atoms mostly along a, with 60% of its kinetic energy on Pd, 26% on O (17% on O2) and 14% on Ni. Under 40 cm⁻¹ the fit can be off by tens of cm⁻¹, and can hide a weak instability. A mode can be low because its atoms are heavy, so these shares needn't show which atom is held most loosely.", "In its harmonic spectrum, by frozen waves, a mode at Γ or on the zone's boundary is too soft, beside the calculation's noise, to be sure of its frequency or that it's real.", "The remaining notes are on the crystal's structure and ground state.", "The magnetic order is undecided, since the lowest states are too close to rank with confidence.", "The gap depends on the order: in r²SCAN+U and on the same k-points, another state, with opposed spins and no net moment, has a gap of 0.40 eV.", "The crystal comes out as a metal with its U, which suits insulators: a U favours moments, and an order of charges or orbitals that would open a gap can be missed."]}, "run_times": {"this_property": ["Drawing of randomly displaced supercells: 2 s on 4 vCPUs (AMD EPYC).", "r²SCAN+U single point, 146 runs (spin-polarised): from 29 s (30 atoms, 36 k-points) to 2.5 min (50 atoms, 60 k-points) on 16 vCPUs (AMD EPYC), summing to 2.6 h.", "phono3py and FourPhonon, phonon Boltzmann transport with three-phonon scattering and randomly sampled four-phonon processes, after a fit of force constants to given forces (10 atoms, 990 three-phonon q-points): 9.8 min on 16 vCPUs (AMD EPYC).", "Together these used 44 vCPU-hours."]}}